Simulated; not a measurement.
{"formula": "Pa2OF8", "space_group": "C2/m", "property": "refractive index and optical absorption", "method": {"name": "r²SCAN by independent particles, moved to HSE06's gap, without excitons, local fields, phonons or spin–orbit coupling", "program": "dft", "known_error": "In our tests on 54 crystals with direct gaps over 1.2 eV, it missed the refractive index measured below the gap by 3% on average, while Abbe numbers were about a quarter too high, and absorption near the edge was often only half the measured."}, "notes": ["If p, d or f levels of Pa form a band edge, spin–orbit coupling mixes them, which can brighten a weak or forbidden transition, though not one that parity forbids, and can shrink the spread between polarisations. r²SCAN misplaces the f levels of Pa, so the transitions from or to them are unreliable.", "The onsets share the error of HSE06's gap. In our three tests on gaps that end in an empty f level, HSE06 without spin–orbit coupling lay 0 to 1.1 eV above the measured optical gap.", "Coordinates of k are in the reciprocal axes of the conventional cell.", "The remaining notes are on the crystal's structure and ground state.", "Few compounds of Pa have been made, so a missing competing phase is likelier than usual.", "Where empty 5f levels set the gap, that in r²SCAN can be far narrower than a hybrid functional's, and we haven't tested it against measurement.", "With spin–orbit coupling a gap in r²SCAN is usually too narrow, so it needn't be nearer the real one than the gap without."], "caution": "Some of these results are doubtful; see the notes after them.", "values": {"refractive_index_at_long_wavelengths": 1.67, "electronic_permittivity": 2.79, "refractive_index_at_589_nm": 1.7, "refractive_index_at_589_nm_by_polarisation": {"at 8° from c": 1.62, "along b": 1.64, "nearly perpendicular to the bc plane": 1.82}, "birefringence_at_long_wavelengths": 0.181, "birefringence_at_589_nm": 0.195, "abbe_number": 40, "onset_of_direct_absorption_at_1_per_μm_eV": 5.68, "onset_above_band_gap_eV": 0.17, "onset_of_direct_absorption_at_10_per_μm_eV": 5.81, "direct_absorption_at_589_nm_per_μm": 0, "efficiency_of_an_ideal_solar_cell_0.5_μm_thick_by_direct_absorption_percent": 0.0}, "structure": {"cell": {"a": 9.861, "b": 7.646, "c": 4.488, "beta": 92.43}, "sites": [["Pa", "4i", 0.2097, 0, 0.0524], ["O", "2a", 0, 0, 0], ["F", "4i", 0.1626, 0, 0.5455], ["F", "4i", 0.3968, 0, 0.2524], ["F", "8j", 0.1712, 0.2781, 0.1933]], "relaxed_in": "r²SCAN", "starting_structure": "a calculated one from the Alexandria database"}, "ground_state": {"method": "r²SCAN", "program": "dft", "energy_above_hull_meV_per_atom": 24, "magnetic_order": "none"}, "notes_on_the_results": {"notes": ["Every transition is moved up by 1.58 eV, which makes the least direct gap 5.58 eV, as in HSE06. The band gap in HSE06 is 5.51 eV, and without phonons nothing is absorbed between the two.", "The transition across r²SCAN's least direct gap, at the zone-boundary point k = (0, 0, 0.5), is forbidden or nearly so: its Kane energy 2|p|²/m is under 0.01 eV. No transition at that point up to 3.0 eV higher has a mean Kane energy of 1 eV.", "Some polarisation reaches 1 per μm at 5.64 eV, and at 5.78 eV all of them do, a spread of 0.14 eV. The first polarisation lies along b and the last at 41° from a, 90° apart.", "Up to 13 eV, the mean ε₂, smoothed by 0.1 eV, has peaks of 2.4 at 6.3 eV, 2.8 at 7.0 eV and 2.0 at 10.0 eV.", "Spin–orbit coupling, which is left out, narrows the least direct gap by 0.22 eV, and may move the onsets by as much."]}, "run_times": {"this_property": ["HSE06 single point with band energies (11 atoms, 36 k-points, bands at 4 k-points): 42 s on 16 vCPUs (Intel Xeon).", "r²SCAN single point with independent-particle optics (11 atoms, 120 k-points, 60-point k-mesh for the optics, 104 bands, k·p interpolation between the k-points): 51 s on 4 vCPUs (Intel Xeon).", "r²SCAN single point with independent-particle optics (11 atoms, 120 k-points, 1 k-point for the optics, 45 empty bands): 22 s on 4 vCPUs (Intel Xeon).", "Together these used 16 vCPU-minutes."]}}